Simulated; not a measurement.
{"formula": "V3B2", "space_group": "P4/mbm", "property": "electron–phonon coupling and superconductivity", "method": {"name": "Harmonic phonons and their coupling to the electrons by linear response in r²SCAN, without spin–orbit coupling, and then the isotropic Eliashberg equations, with an assumed μ* of 0.13, the conventional value (arXiv:cond-mat/9604124), which we take at the phonons' root mean square energy", "program": "dft", "known_error": "In our tests on 39 superconductors it gave 0.3 to 5.5 times the measured transition temperature, and typically 1.3 times, on 20 its λ was typically 1.5 times the value inferred from experiment, and a few metals that hardly superconduct, or don't, got transitions of up to 12 K."}, "notes": ["The mesh of phonons stands for a supercell 11 Å wide. The electrons' smearing of 0.4 eV, with which the phonons were calculated, can hide a weak charge-density wave. For the sums over the Fermi surface, the phonons and their coupling were interpolated onto a much denser mesh.", "A transition temperature of zero means that none was found down to 0.1 K."], "values": {"electron_phonon_coupling_lambda": 0.18, "lambda_by_the_element_that_moves": {"V": 0.14, "B": 0.04}, "three_lowest_branches_share_of_lambda_percent": 9, "most_strongly_coupled_share_of_the_zone_that_gives_half_of_lambda_percent": 41, "superconducting_temperature_K": 0.0, "superconducting_temperature_at_other_mu_star_K": {"0.10": 0, "0.16": 0}, "superconducting_temperature_anisotropic_K": 0.0, "sommerfeld_coefficient_with_phonon_enhancement_mJ_per_K2_per_mol_of_formula_units": 4.3, "states_of_both_spins_at_fermi_level_per_eV_per_atom": 0.31, "plasma_energy_eV": 4.1, "root_mean_square_fermi_speed_1e6_m_per_s": 0.45, "coupling_weighted_logarithmic_mean_phonon_energy_meV": 42, "coupling_weighted_root_mean_square_phonon_energy_meV": 47, "lambda_times_mean_square_phonon_energy_meV2": 390, "phonon_energy_below_which_half_of_lambda_lies_meV": 40, "highest_phonon_energy_meV": 96}, "structure": {"cell": {"a": 5.701, "c": 3.007}, "sites": [["V", "2a", 0, 0, 0], ["V", "4h", 0.1783, 0.6783, 0.5], ["B", "4g", 0.3892, 0.8892, 0]], "relaxed_in": "r²SCAN", "starting_structure": "a measured one from the Crystallography Open Database"}, "ground_state": {"method": "r²SCAN", "program": "dft", "energy_above_hull_meV_per_atom": 0, "magnetic_order": "none"}, "notes_on_the_results": {"notes": ["With an eighth of the points on the mesh for the Fermi surface, λ comes out 4% lower. The full mesh's density of states is within 3% of the converged one. The phonons' own mesh wasn't refined. At q = (0, 0, 0.5), q = (0.5, 0, 0) and q = (0.5, 0.5, 0.5) in the reciprocal axes of the cell that is given, where a distortion would double the primitive cell, the phonons are merely interpolated, so an instability there could be missed."]}, "run_times": {"this_property": ["r²SCAN single point, 2 runs (10 atoms): 6 s (80 k-points) and 11 s (882 k-points) on 4 vCPUs (AMD EPYC).", "r²SCAN relaxation (10 atoms, 384 k-points, 4 steps): 11 s on 4 vCPUs (AMD EPYC).", "r²SCAN DFPT electron–phonon coupling with its ground state, Boltzmann resistivity and Eliashberg equations (10 atoms, 324 k-points, 12-point q-mesh, 6,144-point fine k- and q-mesh): 89 min on 60 vCPUs (Intel Xeon).", "Together these used 89 vCPU-hours."]}}